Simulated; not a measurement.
{"formula": "Tb2S3", "space_group": "Pnma", "property": "point defect", "of": {"defect": "Mg on Tb's site", "site": ["Tb", "4c", 0.01, 0.25, 0.1866]}, "method": {"name": "HSE06 supercell at one k-point, with the atoms held where r²SCAN left them after a search in PBEsol, and corrected for its size", "program": "VASP 6.6.1, with our DFT code for the band gap and the permittivities, and pydefect 0.10.1 for the correction", "known_error": "Only two deep acceptors' levels were checked, which were 0.06 and 0.13 eV deeper than measured; it binds localised holes less deeply than our study in r²SCAN, by up to 2 eV in the widest gaps."}, "notes": ["Charges from +1 to −1 were calculated, in a supercell of 60 atoms whose images lie 10.5 Å apart. There, at one mean-value k-point, away from Γ, VASP relaxed eleven defect structures with PBEsol, and then, with r²SCAN, the best at each charge that the defect held. A relaxation stops, often at its first step in the second functional, once it is predicted to gain under 4 meV more in the first or 8 meV in the second, and that gain is counted. One that runs out of steps may have up to 50 meV left. The size correction (after Kumagai and Oba) uses a static permittivity of 16.9 to 18.4 by axis. Of two sites it is on the one that is lowest at a charge of −1, by 0.06 eV in PBEsol. Its other charges were started only there, and on another site its levels may differ.", "This Mg has no valence electron left to give once the defect's charge is −1, so at +1 the further holes are on the host's atoms. Only the nearest neighbours are listed, so longer bonds may be left out.", "The remaining notes are on the crystal's structure and ground state.", "Tb is calculated as trivalent, with its 4f electrons held in the core, so their moment and levels are left out. Its PAW file is pslibrary's, regenerated with an added f projector that was set by agreement with VASP."], "values": {"host_band_gap_eV": 1.32, "stable_charges": [1, -1], "transition_levels": [{"charges": "+1/-1", "above_valence_band_eV": 0.43, "below_conduction_band_eV": 0.89}]}, "structure": {"cell": {"a": 10.676, "b": 3.886, "c": 10.503}, "sites": [["Tb", "4c", 0.01, 0.25, 0.1866], ["Tb", "4c", 0.1919, 0.25, 0.504], ["S", "4c", 0.1193, 0.25, 0.9444], ["S", "4c", 0.2724, 0.25, 0.1961], ["S", "4c", 0.454, 0.25, 0.8731]], "relaxed_in": "r²SCAN", "starting_structure": "a calculated one from the Materials Project"}, "ground_state": {"method": "r²SCAN", "program": "our DFT code", "energy_above_hull_meV_per_atom": 0, "magnetic_order_without_4f_moments": "none"}, "notes_on_the_results": {"notes": ["VASP then ran HSE06 on three of the defect's structures and on the perfect cell, with the atoms held. Those are the states that were stable in r²SCAN or might become so, and the hybrid hasn't tested any other charge. The valence-band top is the perfect cell's highest level, moved by r²SCAN's step from its k-point to the true top, and the gap of 1.3 eV is HSE06's by our DFT code. The 4f electrons of Tb are held in the core, so any band edge, level or trapping that they would bring is left out.", "As the Fermi level rises through the gap, the defect's charge goes from +1 to −1. (+1/−1) lies 0.43 eV above the valence-band top and 0.89 eV below the conduction-band bottom. It takes more than one electron at once (negative U), and there the charge 0 lies 0.12 eV higher.", "Counting from the valence-band top, the study from r²SCAN's energies, in the same gap, has (+1/0) at 0.34 eV; (0/−1) at 0.41 eV. That study's energy at a charge of 0 isn't plain r²SCAN's, whose self-interaction tends to spread a carrier. The trapped hole's energy is taken from its orbital, as calculated in the same structure without that carrier.", "At a charge of −1, it has 7 S at 2.62 to 3.05 Å, where Tb had 7 S at 2.75 to 2.82 Å. At a charge of +1, it has 6 S at 2.42 to 2.90 Å, where Tb had 7 S at 2.75 to 2.82 Å (of which 1 S is now 3.36 Å away), and lies 0.5 Å off the site, and one S atom has moved 1.3 Å towards the defect's site, and two S have formed a bond of 2.12 Å.", "With self-interaction taken out, the study in r²SCAN traps a hole 0.41 eV from the valence-band top, at a charge of 0. Methods can differ by half an eV or more on such a carrier, even on one structure.", "The remaining notes are on the crystal's structure and ground state.", "At its size, the gap in r²SCAN is typically 20 to 40% too narrow, by our tests, and can be under half the real one."]}, "run_times": {"this_property": ["Our DFT code, r²SCAN single point (20 atoms, 24 k-points): 10 s on 4 vCPUs (AMD EPYC).", "Our DFT code, HSE06 single point (20 atoms, 32 k-points): 84 s on 32 vCPUs (AMD EPYC).", "Our DFT code, r²SCAN single point with band energies (20 atoms, 48 k-points, bands at 4 k-points): 20 s on 4 vCPUs (AMD EPYC).", "Our DFT code, r²SCAN DFPT Γ-point phonons, permittivity and Born charges with their ground state (20 atoms, 72 k-points, 432-point k-mesh for the field's response in a reduced basis): 13 min on 16 vCPUs (AMD EPYC).", "pydefect, finite-size charge corrections, 21 runs: 2 to 5 s each on 4 vCPUs, summing to 65 s.", "Its runs, timed or not, include those on the perfect crystal, and the semilocal search for the defect's structures."]}}